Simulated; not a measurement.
{"formula": "Sc4Sb3Te", "space_group": "Cmmm", "property": "vacancy", "of": {"defect": "Te vacancy", "charge": 0}, "method": {"name": "r²SCAN+rVV10 supercell, relaxed in a fixed cell", "program": "dft", "known_error": "In 25 pure metals the vacancy's energy was 0.3 eV from the measured one on average and up to 1.1 eV off; no alloy or metallic compound was checked, and of magnetic compounds only two oxides, whose O vacancies were 0.3 and 0.9 eV too high."}, "notes": ["It is in a supercell of 48 atoms that repeats every 11.0 Å.", "In the compound the chemical potential of Te is at most its element's, and wherever it is lower, the vacancy costs less by as much.", "The values leave out spin–orbit coupling."], "structure": {"cell": {"a": 8.286, "b": 11.716, "c": 4.142}, "sites": [["Sc", "4g", 0.2569, 0, 0], ["Sc", "4j", 0, 0.253, 0.5], ["Sb", "2c", 0.5, 0, 0.5], ["Sb", "4e", 0.25, 0.25, 0], ["Te", "2d", 0, 0, 0.5]], "relaxed_in": "r²SCAN+rVV10", "starting_structure": "a calculated one from the Alexandria database"}, "values": {"formation_energy_with_its_atom_put_in_its_element_eV": 4.12, "the_same_with_no_atom_moved_eV": 4.14, "element_as": "trigonal Te (space group P3_121)", "change_of_net_moment_muB": 0.0}, "ground_state": {"method": "r²SCAN+rVV10", "program": "dft", "energy_above_hull_meV_per_atom": 8, "magnetic_order": "none"}, "notes_on_the_results": {"notes": ["Relaxing moves the nearest atoms: 6 Sc by 0.01 Å inwards on average.", "A learned potential (PET-OMat) gave DFT its first guess, and found no other low minimum by pushing the atoms around this vacancy."]}, "run_times": {"this_property": ["The learned potential PET-OMat, relaxations of a supercell with a vacancy (47 atoms, 1 defect position): 26 s on 16 vCPUs (Intel Xeon).", "r²SCAN+rVV10 relaxation in a fixed cell, 2 runs (18 k-points, 4 steps): 37 s (48 atoms) and 66 s (47 atoms) on 16 vCPUs (Intel Xeon).", "r²SCAN+rVV10 single point, 4 runs (47 atoms): from 33 s (18 k-points) to 2.1 min (144 k-points) on 16 vCPUs, summing to 5.0 min.", "r²SCAN+rVV10 single point, 2 runs (8 atoms): 20 s (108 k-points) and 87 s (864 k-points) on 4 vCPUs (Intel Xeon).", "Together these used 2.0 vCPU-hours.", "Its runs, timed or not, include those on the perfect crystal, but not any shared ones behind its element's energy."]}}